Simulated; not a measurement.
{"formula": "SrAgTeI", "space_group": "R-3m", "property": "orbital make-up of the electronic states", "method": {"name": "r²SCAN+rVV10, with Löwdin's projections of the states", "program": "our DFT code", "known_error": "In our tests on 61 crystals, our DFT code and VASP agreed within 0.05 eV on a centre and 1 point on a share nine times in ten, but another choice of orbitals often changes a share by 10 to 60% of itself, and typically moves a centre by 0.1 eV, or by 0.3 for an early metal's d and 0.7 for a metal's p."}, "notes": ["Our DFT code projects the states on free atoms' orbitals, made orthogonal by Löwdin's method, and our own script averages over energy, so counts and shares are approximate.", "A shell's centre is the mean energy of the middle 80% of its filled states, over all its element's atoms, and its marks are the means around their 10% and 90% points. Its count includes its share of the bonds, so a formally empty shell has one too.", "Energies are from the valence-band top, and states are counted down to −12 eV, or −17 for Te 5s, Te 5p and I 5p. A shell may have gaps between its marks, so its centre is a mean and needn't be a level. Weight in a distant band can pull a mark far out, and the centre too.", "The shares of the highest filled and the lowest empty state are means over any states that are degenerate with them. Those within 0.3 eV can differ, since a flatter band nearby can outweigh that state.", "The empty d shell of Sr is projected on for the shares, and not for the counts.", "The d shell of Sr is wide enough to take in part of the neighbours' states, so its weight in the filled states can be too high.", "These states are calculated without spin–orbit coupling, which would split I 5p and Te 5p.", "The remaining notes are on the crystal's structure and ground state.", "r²SCAN+rVV10 puts Cu's and Ag's filled d levels too high, so such a compound's gap is typically 0.6 to 1.1 eV too narrow, and can close.", "With spin–orbit coupling a gap in r²SCAN+rVV10 is usually too narrow, so it needn't be nearer the real one than the gap without."], "caution": "Some of these results are doubtful; see the notes after them.", "structure": {"cell": {"a": 4.681, "c": 44.051}, "sites": [["Ag", "6c", 0, 0, 0.188], ["Sr", "6c", 0, 0, 0.4131], ["Te", "6c", 0, 0, 0.1229], ["I", "6c", 0, 0, 0.2952]], "relaxed_in": "r²SCAN+rVV10", "starting_structure": "a calculated one from the Alexandria database"}, "values": {"filled_shells": {"Ag 4d": {"electrons_per_atom": 9.9, "centre_eV": -3.69, "lower_mark_eV": -4.4, "upper_mark_eV": -2.2}, "Te 5s": {"electrons_per_atom": 1.8, "centre_eV": -10.81, "lower_mark_eV": -11.0, "upper_mark_eV": -8.8}, "Te 5p": {"electrons_per_atom": 5.1, "centre_eV": -2.22, "lower_mark_eV": -4.4, "upper_mark_eV": -0.5}, "I 5p": {"electrons_per_atom": 5.7, "centre_eV": -2.36, "lower_mark_eV": -3.1, "upper_mark_eV": -1.8}}, "shares_within_0.3_eV_of_the_valence_band_top_percent": {"Te 5p": 64, "Ag 4d": 19, "Sr 4d": 7, "I 5p": 7, "the rest": 2}, "shares_within_0.3_eV_of_the_conduction_band_bottom_percent": {"Te 5s": 18, "Te 5p": 7, "Sr 4d": 5, "I 5p": 3, "Ag 4d": 1, "the rest": 66}, "shares_of_the_highest_filled_state_percent": {"Te 5p": 68, "Ag 4d": 17, "Sr 4d": 8, "I 5p": 6, "the rest": 1}, "shares_of_the_lowest_empty_state_percent": {"Te 5s": 25, "Te 5p": 6, "I 5p": 3, "the rest": 66}}, "ground_state": {"method": "r²SCAN+rVV10", "program": "our DFT code", "energy_above_hull_meV_per_atom": 21, "magnetic_order": "none"}, "notes_on_the_results": {"notes": ["The rest of the states lies in shells that aren't named, such as most elements' outer s, or in no orbital, as between the atoms. At the conduction-band bottom it is so large that the named shells are a poor description. Most metals' empty p shells aren't projected on, so their neighbours' counts and shares take in part of that weight."]}, "run_times": {"this_property": ["Our DFT code, r²SCAN+rVV10 single point with density of states, 2 runs (8 atoms, 6×6×6 k-mesh, 14×14×14 k-mesh for the density of states): 31 to 50 s each on 16 vCPUs (Intel Xeon).", "Of these, the runs added for the analysis of the shells (methods run: r²SCAN+rVV10) used 8.3 vCPU-minutes.", "Of these, the runs added for the analysis of the band edges (methods run: r²SCAN+rVV10) used 13 vCPU-minutes.", "A calculation may also rest on runs that weren't added for it."]}}